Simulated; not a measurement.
{"formula": "CrTa2O5N", "space_group": "Cmmm", "property": "effective masses", "method": {"name": "r²SCAN+U without spin–orbit coupling or phonons, as the bare bands' conductivity masses, averaged over each edge's carriers at 300 K", "program": "The DFT code and BoltzTraP2 26.3.1"}, "notes": ["A carrier's mass is the harmonic mean over directions.", "The distance to the next band is the least at one k-point, among the states within 0.1 eV of the edge.", "The masses are averaged over magnetic domains.", "The moments are held in their order, which a real crystal may have lost at 300 K. Another order, even of nearly the same energy, can halve or double a heavy mass.", "These masses can depend strongly on the U, and with the same U two codes differed by a quarter in one of our tests. Real carriers in such a crystal may hop as small polarons, which are left out.", "The remaining notes are on the crystal's structure and ground state.", "In our tests on oxides, the gap in r²SCAN with a U missed measured ones by 0.5 eV on average, and was about as often too wide as too narrow.", "r²SCAN+U can choose the wrong magnetic order, or give one to a crystal that really has none."], "caution": "Some of these results are doubtful; see the notes after them.", "structure": {"cell": {"a": 6.605, "b": 6.653, "c": 9.197}, "sites": [["Cr", "2a", 0, 0, 0], ["Cr", "2c", 0.5, 0, 0.5], ["Ta", "4k", 0, 0, 0.3434], ["Ta", "4l", 0, 0.5, 0.1679], ["O", "4i", 0, 0.3048, 0], ["O", "8n", 0, 0.3052, 0.3271], ["O", "8o", 0.1987, 0, 0.1631], ["N", "4h", 0.1968, 0, 0.5]], "relaxed_in": "r²SCAN+U (U = 1 eV on Cr)", "starting_structure": "a calculated one from the Alexandria database"}, "values": {"electron_mass_mₑ": 0.96, "electron_masses_by_direction_mₑ": {"along a": 0.71, "along c": 0.87, "along b": 1.8}, "electron_density_of_states_mass_mₑ": 0.98, "effective_density_of_conduction_states_at_300_K_per_cm3": 2.4e+19, "distance_to_the_next_conduction_band_of_its_spin_eV": 0.34, "hole_mass_mₑ": 5.8, "hole_masses_by_direction_mₑ": {"along b": 3.8, "along a": 4.3, "along c": 43}, "hole_density_of_states_mass_mₑ": 6.3, "effective_density_of_valence_states_at_300_K_per_cm3": 4e+20, "distance_to_the_next_valence_band_of_its_spin_eV": 0.38}, "ground_state": {"method": "r²SCAN+U", "program": "dft", "energy_above_hull_meV_per_atom": 44, "magnetic_order": "antiferromagnetic"}, "notes_on_the_results": {"notes": ["The magnetic cell is twice as large as the crystal's primitive cell. That folds the bands, so the next band can be the same one, brought from another wavevector.", "The remaining notes are on the crystal's structure and ground state.", "In rougher runs, whose k-points may differ, another magnetic order lies only 2.5 meV per Cr above the one that is given, and has a gap in r²SCAN+U that is about 0.5 eV narrower."], "on_the_method": {"known_error": "We have no test on magnets or on bands as narrow as its holes', whose masses depend strongly on the functional and the U, and whose real carriers often hop as small polarons."}}, "run_times": {"this_property": ["r²SCAN+U single point with band energies, 5 runs (36 atoms, 96 k-points, spin-polarised): from 86 s (bands at 48 k-points) to 5.4 min (bands at 320 k-points) on 16 vCPUs (AMD EPYC), summing to 21 min.", "BoltzTraP2, band interpolation and Boltzmann transport (36 atoms, 8 bands, 559 irreducible k-points): 6 s on 4 vCPUs (AMD EPYC).", "Together these used 5.6 vCPU-hours."]}}